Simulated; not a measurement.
{"formula": "Ca2Cu6Sb5", "space_group": "I4/mmm", "property": "orbital make-up of the electronic states", "method": {"name": "r²SCAN, with Löwdin's projections of the states", "program": "our DFT code", "known_error": "In our tests on 61 crystals, our DFT code and VASP agreed within 0.05 eV on a centre and 1 point on a share nine times in ten, but another choice of orbitals often changes a share by 10 to 60% of itself, and typically moves a centre by 0.1 eV, or by 0.3 for an early metal's d and 0.7 for a metal's p."}, "notes": ["Our DFT code projects the states on free atoms' orbitals, made orthogonal by Löwdin's method, and our own script averages over energy, so counts and shares are approximate.", "A shell's centre is the mean energy of the middle 80% of its filled states, over all its element's atoms, and its marks are the means around their 10% and 90% points. Its count includes its share of the bonds, so a formally empty shell has one too.", "Energies are from the Fermi level, and states are counted down to −12 eV, or −17 for Sb 5s and Sb 5p. A shell may have gaps between its marks, so its centre is a mean and needn't be a level. Weight in a distant band can pull a mark far out, and the centre too.", "Densities of states are of both spins, and are converged to about 5%, except beside narrow peaks and in dips. Those at the Fermi level are averaged over about 0.1 eV, so beside a steep edge they take in its tail.", "The rest of the states lies in shells that aren't named, such as most elements' outer s, or in no orbital, as between the atoms. Most metals' empty p shells aren't projected on, so their neighbours' counts and shares take in part of that weight.", "The empty d shell of Ca is projected on for the shares, and not for the counts.", "The d shell of Ca is wide enough to take in part of the neighbours' states, so its weight at the Fermi level can be too high.", "These states are calculated without spin–orbit coupling, which would split Sb 5p."], "structure": {"cell": {"a": 4.426, "c": 27.895}, "sites": [["Ca", "4e", 0, 0, 0.1439], ["Cu", "4d", 0, 0.5, 0.25], ["Cu", "8g", 0, 0.5, 0.0506], ["Sb", "2a", 0, 0, 0], ["Sb", "4e", 0, 0, 0.2989], ["Sb", "4e", 0, 0, 0.4012]], "relaxed_in": "r²SCAN", "starting_structure": "a calculated one from the Open Quantum Materials Database"}, "values": {"filled_shells": {"Cu 3d": {"electrons_per_atom": 9.8, "centre_eV": -3.42, "lower_mark_eV": -4.4, "upper_mark_eV": -2.4}, "Sb 5s": {"electrons_per_atom": 1.7, "centre_eV": -10.32, "lower_mark_eV": -11.8, "upper_mark_eV": -4.7}, "Sb 5p": {"electrons_per_atom": 4.2, "centre_eV": -3.81, "lower_mark_eV": -6.2, "upper_mark_eV": -1.0}}, "states_at_the_fermi_level_per_eV_per_atom": 0.21, "mean_states_per_eV_per_atom_in_ranges_from_the_fermi_level": {"−1.5 to 0 eV": 0.32, "−0.3 to 0 eV": 0.23, "0 to 0.3 eV": 0.22, "0 to 1.5 eV": 0.29}, "shares_at_the_fermi_level_percent": {"Sb 5p": 55, "Cu 3d": 18, "Ca 3d": 10, "Sb 5s": 5, "the rest": 12}, "states_at_the_fermi_level_per_eV_per_atom_of_its_element": {"Ca 3d": 0.14, "Cu 3d": 0.083, "Sb 5s": 0.026, "Sb 5p": 0.31}}, "ground_state": {"method": "r²SCAN", "program": "our DFT code", "energy_above_hull_meV_per_atom": 105, "magnetic_order": "none"}, "notes_on_the_results": {"notes": ["Within 1.5 eV of the Fermi level the density of states, per eV and atom and averaged over about 0.1 eV, is highest (0.54) at the lower end of that range. Within 1.5 eV of the Fermi level it is lowest (0.21) at +0.05 eV."]}, "run_times": {"this_property": ["Our DFT code, r²SCAN single point with density of states, 2 runs (13 atoms, 8×8×8 k-mesh, 15×15×15 k-mesh for the density of states): 56 to 88 s each on 16 vCPUs (Intel Xeon).", "Of these, the runs added for the analysis of the shells (methods run: r²SCAN) used 15 vCPU-minutes.", "Of these, the runs added for the analysis of the Fermi level (methods run: r²SCAN) used 23 vCPU-minutes.", "A calculation may also rest on runs that weren't added for it."]}}